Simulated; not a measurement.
{"formula": "C14H21NO4", "space_group": "P-1", "property": "relaxed structure and formation energy", "method": {"name": "r²SCAN+rVV10", "program": "dft", "known_error": "On molecular and organic crystals with hydrogen in our tests, none with a Hubbard U, it put 14 formation energies 0.1 eV per atom below their measured enthalpies, and made volumes 5% too small, on average. Its competing phases and elements may have used any of our builds. Put on one zero, their energies agreed within 0.13 meV per atom in nine of ten, but about one magnetic run in fifty ended in another state."}, "notes": ["The hull is built from a list of measured and predicted phases of these elements, in the same method. Most of those were relaxed by a learned potential and then loosely by DFT, which in a few left the potential's cell as it was.", "The formation energy leaves out zero-point energy, which matters with so much hydrogen.", "The cohesive energy is relative to free atoms, and not to free molecules.", "An organic compound can lie far above the hull and still keep, since its bonds change only over high barriers.", "The groups are judged by their atoms' distances, and leave out bonds to metals.", "A label such as C1 counts that element's sites, in the structure's order.", "The formation energy is relative to graphite, H₂ molecules, O₂ molecules and N₂ molecules.", "Our list of phases has no other structure of this formula, so none was compared.", "In a crystal of molecules, the gap in r²SCAN+rVV10 was typically 35 to 45% narrower than by G₀W₀ in our tests."], "structure": {"cell": {"a": 8.382, "b": 9.29, "c": 9.518, "alpha": 74.2, "beta": 69.21, "gamma": 83.54}, "sites": [["C", "2i", 0.018, 0.4174, 0.3338], ["C", "2i", 0.0162, 0.9409, 0.3182], ["C", "2i", 0.0775, 0.6702, 0.234], ["C", "2i", 0.0565, 0.2367, 0.792], ["C", "2i", 0.0892, 0.0972, 0.7524], ["C", "2i", 0.0953, 0.2994, 1.0026], ["C", "2i", 0.1523, 0.85, 0.3413], ["C", "2i", 0.1859, 0.7151, 0.2973], ["C", "2i", 0.2276, 0.0078, 0.7887], ["C", "2i", 0.4118, 0.6408, 0.8455], ["C", "2i", 0.4334, 0.6661, 0.3685], ["C", "2i", 0.4042, 0.1645, 0.3753], ["C", "2i", 0.4498, 0.8071, 0.7803], ["C", "2i", 0.4922, 0.8669, 0.8964], ["H", "2i", -0.0265, 0.3601, 0.0232], ["H", "2i", 0.011, 0.9562, 0.645], ["H", "2i", 0.0293, 0.3156, 0.2951], ["H", "2i", 0.0779, 0.4011, 0.4221], ["H", "2i", 0.0785, 0.1882, 0.0828], ["H", "2i", 0.1173, 0.5542, 0.6186], ["H", "2i", 0.1866, 0.3626, 0.0184], ["H", "2i", 0.2278, 0.8819, 0.3992], ["H", "2i", 0.2856, 0.0453, 0.8565], ["H", "2i", 0.3219, 0.618, 0.9642], ["H", "2i", 0.2862, 0.2123, 0.3568], ["H", "2i", 0.372, 0.6823, 0.4855], ["H", "2i", 0.3585, 0.6016, 0.7737], ["H", "2i", 0.386, 0.0449, 0.4294], ["H", "2i", 0.3837, 0.859, 1.0039], ["H", "2i", 0.4039, 0.2021, 0.075], ["H", "2i", 0.4285, 0.2169, 0.4551], ["H", "2i", 0.4928, 0.7703, 0.2899], ["H", "2i", 0.4636, 0.0181, 0.1506], ["H", "2i", 0.5303, 0.5787, 0.8456], ["H", "2i", 0.5314, 0.5787, 0.366], ["O", "2i", 0.1015, 0.5334, 0.2005], ["O", "2i", 0.1662, 0.2856, 0.8454], ["O", "2i", 0.2411, 0.8288, 0.6606], ["O", "2i", 0.3141, 0.6184, 0.315], ["N", "2i", 0.2935, 0.8857, 0.7448]], "relaxed_in": "r²SCAN+rVV10", "before_relaxation": {"source": "a measured one from the Crystallography Open Database", "space_group": "P-1", "cell": {"a": 8.742, "b": 9.504, "c": 9.842, "alpha": 74.06, "beta": 68.61, "gamma": 82.11}, "sites": [["C", "2i", 0.0042, 0.4324, 0.3183], ["C", "2i", 0.0043, 0.9462, 0.3164], ["C", "2i", 0.0624, 0.6809, 0.2363], ["C", "2i", 0.0674, 0.2269, 0.7856], ["C", "2i", 0.0993, 0.0907, 0.7469], ["C", "2i", 0.1091, 0.2895, 0.9869], ["C", "2i", 0.1365, 0.8558, 0.3358], ["C", "2i", 0.1681, 0.7238, 0.2945], ["C", "2i", 0.2353, 0.0009, 0.7787], ["C", "2i", 0.3995, 0.6382, 0.84], ["C", "2i", 0.4108, 0.6695, 0.3579], ["C", "2i", 0.4129, 0.1846, 0.3765], ["C", "2i", 0.4458, 0.7971, 0.7727], ["C", "2i", 0.4875, 0.8534, 0.8848], ["H", "2i", 0.0058, 0.3439, 0.0011], ["H", "2i", 0.0162, 0.9663, 0.6538], ["H", "2i", 0.0216, 0.3447, 0.2832], ["H", "2i", 0.0439, 0.4156, 0.4007], ["H", "2i", 0.0928, 0.1953, 0.057], ["H", "2i", 0.1111, 0.5412, 0.6486], ["H", "2i", 0.1845, 0.3419, 0.0035], ["H", "2i", 0.2046, 0.8837, 0.3767], ["H", "2i", 0.2825, 0.0317, 0.8358], ["H", "2i", 0.3121, 0.6299, 0.9353], ["H", "2i", 0.3178, 0.2403, 0.3611], ["H", "2i", 0.3569, 0.6883, 0.4557], ["H", "2i", 0.3637, 0.6051, 0.7732], ["H", "2i", 0.388, 0.083, 0.417], ["H", "2i", 0.3913, 0.8534, 0.9725], ["H", "2i", 0.4275, 0.2089, 0.0867], ["H", "2i", 0.4435, 0.219, 0.4457], ["H", "2i", 0.4613, 0.7567, 0.2879], ["H", "2i", 0.475, 0.0486, 0.1604], ["H", "2i", 0.4933, 0.5792, 0.8542], ["H", "2i", 0.4935, 0.5924, 0.3627], ["O", "2i", 0.0901, 0.5473, 0.2], ["O", "2i", 0.1749, 0.2708, 0.8373], ["O", "2i", 0.247, 0.8278, 0.6544], ["O", "2i", 0.2936, 0.6265, 0.3097], ["N", "2i", 0.2988, 0.8817, 0.736]]}}, "values": {"formation_energy_eV_per_atom": -0.203, "energy_above_hull_meV_per_atom": 236, "cohesive_energy_eV_per_atom": 4.53, "band_gap_eV": 2.84, "gap_is_direct": false, "least_direct_gap_eV": 2.88, "density_g_per_cm3": 1.33, "volume_Å3_per_atom": 8.33, "magnetic_order": "none", "covalent_groups_of_non_metals_per_formula_unit": {"C14H21NO4": 1}, "dimensions_of_bonding": 0, "is_polar": false, "nearest_neighbours_Å": {"C–H": 1.08, "O–N": 1.28, "C–O": 1.35, "C–C": 1.39}, "neighbours": {"C1, C6 and C11": "3 H at 1.09 Å and 1 O at 1.43 to 1.44 Å", "C2 and C7": "1 H at 1.08 Å and 2 C at 1.39 to 1.41 Å (C–C–C 120 to 122°)", "C3, C4 and C8": "1 O at 1.35 to 1.37 Å and 2 C at 1.39 to 1.42 Å", "C5": "3 C (1 at 1.41, 1 at 1.42 and 1 at 1.44 Å)", "C9": "1 H at 1.08 Å, 1 N at 1.31 Å and 1 C at 1.44 Å (N–C–C 127°)", "C10, C12 and C14": "3 H at 1.09 Å and 1 C at 1.52 to 1.53 Å", "C13": "3 C (2 at 1.52 and 1 at 1.53 Å) and 1 N at 1.53 Å", "H1, H2, H3, H4, H5, H6, H7, H8, H9, H10, H11, H12, H13, H14, H15, H16, H17, H18, H19, H20 and H21": "1 C at 1.08 to 1.09 Å", "O1, O2 and O4": "2 C at 1.35 to 1.44 Å (112 to 117° apart)", "O3": "1 N at 1.28 Å", "N": "1 O at 1.28 Å and 2 C at 1.31 and 1.53 Å"}, "lowest_mixture_of_other_formulas": [{"formula": "CH4", "space_group": "I-43m", "share_of_atoms": 0.312, "formation_energy_eV_per_atom": -0.258, "structure_is_from": "the Materials Project"}, {"formula": "C", "share_of_atoms": 0.287}, {"formula": "H2O", "space_group": "R-3", "share_of_atoms": 0.225, "formation_energy_eV_per_atom": -1.067, "structure_is_from": "the Materials Project"}, {"formula": "NH3·H2O", "space_group": "Pbca", "share_of_atoms": 0.175, "formation_energy_eV_per_atom": -0.675}], "energy_above_that_mixture_meV_per_atom": 236}, "measured": ["Measured at an unlisted temperature: a = 8.742 Å, b = 9.504 Å, c = 9.842 Å, α = 74.06°, β = 68.61° and γ = 82.11° (Guo et al., Acta Crystallographica E, 2007; COD 2214717). The relaxed volume is 8.9% smaller. In the measured cell, the relaxed fractional coordinates put every atom but H within 0.25 Å of its measured place, and every H within 0.43 Å. A measured place of H is often rough, above all where it was found with X-rays, which hardly see H and put it too near the atom that it is bonded to."], "notes_on_the_results": {"notes": ["DFT reaches this structure both by itself and after a learned potential has taken the relaxation's first steps. No distortion of lower symmetry was looked for, except any that an order of spins or orbitals brings, so the crystal may be unstable against one.", "Its volume ends 9% smaller than in the measured structure from which it began. The calculation leaves out thermal and zero-point expansion.", "The strongest bonds, judged by their lengths, form separate C₁₄H₂₁O₄N groups, and the shortest contact between those is H–H at 2.26 Å. Between atoms other than H it is C–O at 3.26 Å.", "No moments survive from a start with parallel spins.", "The band gap is indirect, from the zone-boundary point k = (0, 0.5, 0.5) to the zone-boundary point k = (0.5, 0.5, 0). The least direct gap lies at a point near k = (0.15, 0.3, 0.04). Here k is in the reciprocal axes of the conventional cell."]}, "run_times": {"relaxation_and_ground_state": ["The learned potential PET-MAD, first guess at the structure, which DFT may not use (80 atoms): 83 s on 4 vCPUs (AMD EPYC).", "r²SCAN+rVV10 single point, 2 runs (80 atoms, 18 k-points, spin-polarised): 15 to 32 s each on 16 vCPUs.", "r²SCAN+rVV10 relaxation, 3 runs (80 atoms): from 24 s (64 k-points, 2 steps) to 86 s (18 k-points, 14 steps) on 16 vCPUs, summing to 2.3 min.", "r²SCAN+rVV10 single point with band energies, 3 runs (80 atoms, 18 k-points): from 15 s (bands at 15 k-points) to 78 s (bands at 68 k-points) on 16 vCPUs, summing to 2.2 min.", "Together these used 90 vCPU-minutes."]}}